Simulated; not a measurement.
{"formula": "Ti4AsSe5", "space_group": "C2/m", "property": "magnetic ground state among collinear orders", "method": {"name": "r²SCAN", "program": "dft", "known_error": "On metals with no moment on V to Ni or in an f shell in our tests, it told rightly whether a magnet has a net moment or is an antiferromagnet in 4 of 7, gave moments to 7 of 18 that have no magnetic order, and made weak magnets' moments several times too large. Its competing phases and elements may have used any of our builds. Put on one zero, their energies agreed within 0.13 meV per atom in nine of ten, but about one magnetic run in fifty ended in another state."}, "notes": ["The moments are spins alone, and a site's is that within a sphere whose radius is about 0.4 of its atom's shortest bond.", "A label such as Ti1 counts that element's sites, in the structure's order."], "caution": "Some of these results are doubtful; see the notes after them.", "values": {"magnetic_order": "antiferromagnetic", "kind_of_order_is_decided_in_this_method": false, "net_moment_μB_per_formula_unit": 0.0, "site_moments_μB": {"Ti1": [0.11, -0.11], "Ti2": [0.21, -0.21]}, "list_of_orders": [{"order": "the ground state's order (spins opposed in none of the Ti2–Ti2 pairs at 3.56 Å, all at 3.61 Å and all at 5.23 Å)", "energy_meV_per_magnetic_atom": -1.7}, {"order": "no moments", "energy_meV_per_magnetic_atom": 0}]}, "structure": {"cell": {"a": 15.751, "b": 3.606, "c": 7.351, "beta": 101.44}, "sites": [["Ti", "4i", 0.1668, 0, 0.0766], ["Ti", "4i", 0.4977, 0, 0.7568], ["As", "2a", 0, 0, 0], ["Se", "2c", 0, 0, 0.5], ["Se", "4i", 0.3314, 0, 0.1782], ["Se", "4i", 0.3353, 0, 0.6773]], "relaxed_in": "r²SCAN", "starting_structure": "a calculated one from the Alexandria database"}, "ground_state": {"method": "r²SCAN", "program": "dft", "energy_above_hull_meV_per_atom": 72}, "notes_on_the_results": {"notes": ["By their coarse meshes of k-points, the list's energies can be several meV off.", "The magnetic order is undecided, since the lowest states are too close to rank with confidence. The values are for one of them. Spins are opposed in half of the Ti1–Ti1 pairs at 3.54 Å and in none of the Ti2–Ti2 pairs at 3.56 Å. The spins form alternating (110) layers, 1.2 Å apart. The pairs that Se bridges at over 140° are Ti–Se–Ti at 5.18 Å (174°) and 5.23 Å (180°), all opposed. Only some starts reach its moments, and DFT often gives such a metal moments that the real one lacks, so this one's may not be real.", "This is the lowest state found from eight collinear starts. The list's distances and energies, per Ti, are from rougher runs with fewer k-points, on the structure relaxed from parallel spins. With the full k-points, and relaxed only where that promised a gain, this state lies 0.6 meV per Ti below the state without moments. Relaxing this order promised next to no gain, so its structure is the one to which the parallel start relaxed."]}}